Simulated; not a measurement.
{"formula": "Zr4C3N", "space_group": "Pm-3m", "property": "orbital make-up of the electronic states", "method": {"name": "r²SCAN, with Löwdin's projections of the states", "program": "our DFT code", "known_error": "In our tests on 61 crystals, our DFT code and VASP agreed within 0.05 eV on a centre and 1 point on a share nine times in ten, but another choice of orbitals often changes a share by 10 to 60% of itself, and typically moves a centre by 0.1 eV, or by 0.3 for an early metal's d and 0.7 for a metal's p."}, "notes": ["Our DFT code projects the states on free atoms' orbitals, made orthogonal by Löwdin's method, and our own script averages over energy, so counts and shares are approximate.", "A shell's centre is the mean energy of the middle 80% of its filled states, over all its element's atoms, and its marks are the means around their 10% and 90% points. Its count includes its share of the bonds, so a formally empty shell has one too.", "What a shell has below the lowest energy that is counted, as in the 2s bands of N, O and F, is left out, so its count can be short.", "Energies are from the Fermi level, and states are counted down to −12 eV. A shell may have gaps between its marks, so its centre is a mean and needn't be a level. Weight in a distant band can pull a mark far out, and the centre too.", "Densities of states are of both spins, and are converged to about 5%, except beside narrow peaks and in dips. Those at the Fermi level are averaged over about 0.1 eV, so beside a steep edge they take in its tail.", "The rest of the states lies in shells that aren't named, such as most elements' outer s, or in no orbital, as between the atoms. Most metals' empty p shells aren't projected on, so their neighbours' counts and shares take in part of that weight."], "structure": {"cell": {"a": 4.68}, "sites": [["Zr", "1a", 0, 0, 0], ["Zr", "3c", 0, 0.5, 0.5], ["C", "3d", 0.5, 0, 0], ["N", "1b", 0.5, 0.5, 0.5]], "relaxed_in": "r²SCAN", "starting_structure": "a calculated one from the Alexandria database"}, "values": {"filled_shells": {"Zr 4d": {"electrons_per_atom": 2.6, "centre_eV": -3.74, "lower_mark_eV": -8.9, "upper_mark_eV": -1.7}, "C 2p": {"electrons_per_atom": 3.3, "centre_eV": -3.1, "lower_mark_eV": -4.7, "upper_mark_eV": -1.5}, "N 2p": {"electrons_per_atom": 4.2, "centre_eV": -4.52, "lower_mark_eV": -5.7, "upper_mark_eV": -3.1}}, "states_at_the_fermi_level_per_eV_per_atom": 0.19, "mean_states_per_eV_per_atom_in_ranges_from_the_fermi_level": {"−1.5 to 0 eV": 0.14, "−0.3 to 0 eV": 0.19, "0 to 0.3 eV": 0.2, "0 to 1.5 eV": 0.27}, "shares_at_the_fermi_level_percent": {"Zr 4d": 60, "C 2p": 31, "N 2p": 6, "the rest": 4}, "states_at_the_fermi_level_per_eV_per_atom_of_its_element": {"Zr 4d": 0.22, "C 2p": 0.16, "N 2p": 0.083}}, "ground_state": {"method": "r²SCAN", "program": "our DFT code", "energy_above_hull_meV_per_atom": 0, "magnetic_order": "none"}, "notes_on_the_results": {"notes": ["Within 1.5 eV of the Fermi level the density of states, per eV and atom and averaged over about 0.1 eV, is highest (0.35) at the upper end of that range. Within 1.5 eV of the Fermi level it is lowest (0.087) at −1.00 eV."]}, "run_times": {"this_property": ["Our DFT code, r²SCAN single point with density of states (8 atoms, 8×8×8 k-mesh, 14×14×14 k-mesh for the density of states): 12 s on 4 vCPUs (AMD EPYC)."]}}